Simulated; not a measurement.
{"formula": "Ta3Ni2Si", "space_group": "Fd-3m", "property": "vacancy", "of": {"defect": "Si vacancy", "charge": 0}, "method": {"name": "r²SCAN supercell, relaxed in a fixed cell", "program": "dft", "known_error": "In 25 pure metals the vacancy's energy was 0.3 eV from the measured one on average and up to 1.1 eV off; no alloy or metallic compound was checked, and of magnetic compounds only two oxides, whose O vacancies were 0.3 and 0.9 eV too high."}, "notes": ["It is in a supercell of 96 atoms that repeats every 11.1 Å.", "In the compound the chemical potential of Si is at most its element's, and wherever it is lower, the vacancy costs less by as much.", "The values leave out spin–orbit coupling."], "structure": {"origin_choice": 2, "cell": {"a": 11.115}, "sites": [["Ta", "48f", 0.4222, 0.125, 0.125], ["Ni", "32e", 0.2074, 0.2074, 0.2074], ["Si", "16c", 0, 0, 0]], "relaxed_in": "r²SCAN", "starting_structure": "a calculated one from the Materials Project"}, "values": {"formation_energy_with_its_atom_put_in_its_element_eV": 4.03, "the_same_with_no_atom_moved_eV": 4.23, "element_as": "Si (space group Fd-3m)", "change_of_net_moment_muB": 0.0}, "ground_state": {"method": "r²SCAN", "program": "dft", "energy_above_hull_meV_per_atom": 84, "magnetic_order": "none"}, "notes_on_the_results": {"notes": ["Relaxing moves the nearest atoms: 6 Ni by 0.03 Å inwards; 6 Ta by 0.07 Å inwards.", "A learned potential (PET-OMat) gave DFT its first guess, and found no other low minimum by pushing the atoms around this vacancy."]}, "run_times": {"this_property": ["The learned potential PET-OMat, relaxations of a supercell with a vacancy (95 atoms, 1 defect position): 46 s on 16 vCPUs (Intel Xeon).", "r²SCAN relaxation in a fixed cell, 2 runs (3×3×3 k-mesh, 4 steps): 67 s (96 atoms) and 1.8 min (95 atoms) on 16 vCPUs (Intel Xeon).", "r²SCAN single point, 5 runs: from 14 s (24 atoms, 432 k-points) to 2.6 min (95 atoms, 108 k-points) on 16 vCPUs (Intel Xeon), summing to 7.0 min.", "r²SCAN single point (24 atoms, 108 k-points): 23 s on 4 vCPUs (Intel Xeon).", "Together these used 2.9 vCPU-hours.", "Its runs, timed or not, include those on the perfect crystal, but not any shared ones behind its element's energy."]}}